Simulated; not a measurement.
{"formula": "CsNa2Si17", "space_group": "Fd-3m", "property": "surface energy and work function", "of": {"face": "(1 1 0)", "terminations": ["Si, with 3 Si at 0.75 Å beneath it as cut", "CsNaSi5, with Si at 1.20 Å beneath it as cut"]}, "method": {"name": "r²SCAN on a slab", "program": "dft", "known_error": "In our r²SCAN tests, work functions were 0.2 eV too low on average and up to 0.7 (37 faces of 16 crystals), and five elements' mean surface energies within 21% of measurement; compounds' are untested."}, "notes": ["The surface stress is rough: in our test on one face of a metal, it went from 0.8 to 1.9 N/m with the mesh and the thickness.", "The slab's two sides differ, so its energy and stress are their means, and any pair of numbers is in the order of the terminations.", "The slab is bare and stoichiometric. A learned potential (PET-OMat) chose its cut and starting positions, from which r²SCAN relaxed it, with its middle held. A reconstruction may have been missed, and no other thickness was tried."], "caution": "Some of these results are doubtful; see the notes after them.", "structure": {"origin_choice": 2, "cell": {"a": 14.773}, "sites": [["Cs", "8a", 0.125, 0.125, 0.125], ["Na", "16d", 0.5, 0.5, 0.5], ["Si", "8b", 0.375, 0.375, 0.375], ["Si", "32e", 0.2828, 0.2828, 0.2828], ["Si", "96g", 0.0677, 0.0677, 0.87]], "relaxed_in": "r²SCAN", "starting_structure": "a measured one from the Crystallography Open Database", "slab": {"atoms": 80, "thickness_A": 10.4, "surface_cell": {"a": 10.45, "b": 14.77, "gamma": 90.0}}}, "values": {"mean_surface_energy_J_per_m2": 0.9, "work_function_eV": [3.89, 3.26], "mean_tensile_surface_stress_averaged_over_directions_N_per_m": -0.2, "outer_atoms_move_out_from_slab_middle_A": [{"Si": -0.66}, {"Cs": 0.46, "Na": 0.28, "Si": {"least": -0.31, "greatest": 0.08}}]}, "ground_state": {"method": "r²SCAN", "program": "dft", "energy_above_hull_meV_per_atom": 0, "magnetic_order": "none"}, "notes_on_the_results": {"notes": ["Relaxing moves Na atoms by up to 1.7 Å, so the values are of a face that has rearranged, and may no longer end as it was cut.", "The cut breaks 16.8 Na–Si (3.20 to 3.38 Å), 14.3 Cs–Si (3.95 to 4.04 Å) and 7.8 Si–Si (2.36 to 2.39 Å) bonds per nm², for the two new faces together.", "Another cut of this face gives 0.93 J/m², as the mean of its two sides.", "The remaining notes are on the crystal's structure and ground state.", "The ground state's Fermi level lies about 0.9 eV above a gap of about 1.0 eV, with 6 electrons between them for every 40 atoms."]}, "run_times": {"this_property": ["The learned potential PET-OMat, first guess at the structure, which DFT may not use (40 atoms): 10 s on 4 vCPUs (AMD EPYC).", "The learned potential PET-OMat, screening and relaxations of candidate slabs, 4 runs: from 2.2 min (at most 112 atoms, 1 face) to 8.2 min (at most 200 atoms, 4 faces) on 16 vCPUs, summing to 15 min.", "r²SCAN relaxation in a fixed cell, 5 runs (80 atoms, cell with vacuum): from 53 s (16 k-points, 5 steps) to 2.0 min (16 k-points, 9 steps) on 16 vCPUs (AMD EPYC), summing to 8.7 min.", "r²SCAN single point, 8 runs: from 55 s (80 atoms, 36 k-points, cell with vacuum) to 1.7 min (80 atoms, 24 k-points, cell with vacuum) on 16 vCPUs (AMD EPYC), summing to 11 min.", "Together these used 9.3 vCPU-hours.", "These runs were for 5 cuts of its faces together."]}}